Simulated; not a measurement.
{"property": "how strain changes a hop's barrier", "host": "bcc Mo", "formula": "Mo", "defect": "Zn on a site of Mo paired with a vacancy of Mo", "symbol": "Zn_Mo–v_Mo", "method": "Plane-wave PAW DFT, in a supercell of 128 sites with 4×4×4 k-points, Methfessel–Paxton smearing of 0.2 eV and the defect's own symmetry, at 0 K and without vibrations, dispersion or spin–orbit coupling. The starts are the lowest form and the highest saddle of the lowest path for long-range travel that a search with elastic bands had found in r²SCAN, without strain and with an older build. That path keeps the vacancy within 4.5 Å of the guest. PBEsol relaxed the atoms to 0.005 eV/Å without strain, and to 0.01 at each strain of the series. The saddle, to twice those forces, came from a minimum-mode search on 2×2×2 k-points that tested its curvature and order once but not its ends, and was mostly followed by relaxations across that mode and our own Newton steps along it. r²SCAN and RPBE each moved the atoms again, without strain. Each method has its own lattice and elastic constants, and its cutoff's middle is 390 eV in PBEsol, 450 eV in r²SCAN and 390 eV in RPBE. Each relaxed cell was searched for lower electronic states of that symmetry. A strained one starts from the unstrained structure and magnetic order, so another form may come lower under strain. Dipoles come from the stress less the perfect supercell's, averaged over the defect's own symmetry.", "known_error": "This kind missed its check against measurements. The main methods missed five measured migration volumes, all small and four of them in metals, by 93% of their mean size on average, and one in its sign. PBEsol came within 15% on average of ten activation volumes of diffusion in Cu, Ag, Au and Al, but those are mostly the vacancy's formation. Five interstitials' anisotropies at rest in bcc metals came within 4% on average, though four were measured only as one range. No compound or saddle's anisotropy was checked. The k-mesh suits the barrier and the migration volume, in which its error mostly cancels, but is coarse for each state's own relaxation volume and dipole. ", "definitions": "Strain and stress are positive in tension. The conventional cell's a lies along x and its b in the plane of x and y, and tensors are listed as xx, yy, zz, yz, xz and xy. The elastic dipole is minus the formation energy's slope in the strain, with the atoms' chemical potentials fixed. The relaxation volume is that energy's slope in the pressure, where 1 Å³ is 6.24 meV/GPa. It's the crystal's change of volume at a fixed number of sites. An atom's listed neighbours are only its nearest, and may leave out bonds that are over about a tenth longer. So these volumes and the series leave out the new site that a vacancy's atom may take elsewhere, which its formation volume and enthalpy would include. The barrier is the saddle's energy over the lowest form's, which needn't lie beside it, and leaves out the defect's formation. The migration dipole is the saddle's less the mean over the lowest form's orientations, and a positive migration volume means that pressure raises the barrier. Under biaxial strain the crystal is a film on the named plane with a free face, and under uniaxial stress a bar along the named direction with free sides, both by linear elasticity. Slopes are for the printed orientation under each equivalent plane or direction. The series takes at each sign the one that lowers the energy most, as if the defect could turn, and does so for the form and the saddle separately, so it gives the easiest copy of this hop, which needn't be enough for long-range travel. The barrier's slopes hold only while a strain splits the lowest form's orientations by less than kT.", "notes": [], "host_crystal": {"space_group": "Im-3m", "a_b_c_Å": {"PBEsol": [3.13, 3.13, 3.13], "r²SCAN": [3.151, 3.151, 3.151], "RPBE": [3.175, 3.175, 3.175]}, "volume_per_atom_Å3": {"PBEsol": 15.33, "r²SCAN": 15.64, "RPBE": 16.0}, "bulk_modulus_GPa": {"PBEsol": 280, "r²SCAN": 272, "RPBE": 249}, "elastic_constants_in_PBEsol_GPa": {"C11": 498, "C12": 171, "C44": 106}}, "lowest_form": {"structure_in_PBEsol": {"point_group_within_0.04_Å": "3m", "in_words": "One Zn has 10 Mo at 2.69 to 2.97 Å, and lies 0.20 Å from a site of Mo, which in the perfect crystal has 8 neighbours at a mean 2.71 Å. A site of Mo, which in the perfect crystal has 8 neighbours at a mean 2.71 Å, is empty, with 1 Zn at 2.51 Å and 7 Mo at 2.66 to 2.69 Å from its middle.", "nearest_atoms_Å": ["Zn -0.73 -0.73 0.73", "Mo 2.24 -0.82 0.82", "Mo -0.82 2.24 0.82", "Mo -0.82 -0.82 -2.24", "Mo 2.27 -0.83 -2.27", "Mo 2.27 2.27 0.83", "Mo 2.28 2.28 -2.28", "Mo -0.83 2.27 -2.27", "Mo -2.42 0.75 -0.75", "Mo 0.75 0.75 2.42", "Mo 0.75 -2.42 -0.75", "Mo -2.40 -2.40 -0.73", "Mo 0.73 -2.40 2.40", "Mo -2.40 0.73 2.40", "Mo -2.41 -2.41 2.41"]}, "Bader_charges_and_volumes_in_PBEsol": "Zn -0.13 e and 14.0 Å³", "elastic_dipole_eV": {"PBEsol": [-13.0, -13.0, -13.0, 0.6, 0.6, -0.6], "r²SCAN": [-12.1, -12.1, -12.1, 0.6, 0.6, -0.6], "RPBE": [-10.5, -10.5, -10.5, 0.7, 0.7, -0.7]}, "relaxation_volume_Å3": {"PBEsol": -7.4, "r²SCAN": -7.1, "RPBE": -6.7}}, "saddle": {"structure_in_PBEsol": {"point_group_within_0.04_Å": "m", "in_words": "One Zn has 10 Mo at 2.68 to 2.97 Å, and lies 0.24 Å from a site of Mo, which in the perfect crystal has 8 neighbours at a mean 2.71 Å. A site of Mo, which in the perfect crystal has 8 neighbours at a mean 2.71 Å, is empty, with 1 Mo at 1.52 Å, 1 Zn at 2.47 Å and 6 Mo at 2.64 to 2.74 Å from its middle. The host's other largest moves are Mo by 1.19 Å.", "nearest_atoms_Å": ["Zn -0.71 -0.71 0.72", "Mo 1.59 1.59 0.16", "Mo 2.25 -0.81 -2.24", "Mo -0.81 2.25 -2.24", "Mo -0.85 -0.85 -2.24", "Mo 0.71 0.71 2.50", "Mo -2.44 0.73 -0.74", "Mo 0.73 -2.44 -0.74", "Mo 2.25 -0.88 0.86", "Mo -0.88 2.25 0.86", "Mo 2.29 2.29 -2.32", "Mo 0.71 -2.43 2.41", "Mo -2.43 0.71 2.41", "Mo -2.41 -2.41 -0.71", "Mo -2.42 -2.42 2.41"]}, "Bader_charges_and_volumes_in_PBEsol": "Zn -0.10 e and 13.7 Å³", "elastic_dipole_eV": {"PBEsol": [-12.4, -12.4, -12.9, -1.8, -1.8, -2.3], "r²SCAN": [-11.2, -11.2, -11.7, -1.9, -1.9, -2.3], "RPBE": [-9.6, -9.6, -10.0, -1.6, -1.6, -2.1]}, "relaxation_volume_Å3": {"PBEsol": -7.2, "r²SCAN": -6.7, "RPBE": -6.3}}, "hop": {"largest_moves_between_its_ends": "Mo by (-1.5, -1.5, -1.6) Å", "barrier_eV": {"PBEsol": 1.41, "r²SCAN": 1.54, "RPBE": 1.35}, "migration_dipole_eV": {"PBEsol": [0.5, 0.5, 0.0, -1.8, -1.8, -2.3], "r²SCAN": [0.9, 0.9, 0.5, -1.9, -1.9, -2.3], "RPBE": [0.9, 0.9, 0.5, -1.6, -1.6, -2.1]}, "migration_volume_Å3": {"PBEsol": 0.2, "r²SCAN": 0.5, "RPBE": 0.5}, "slopes_of_the_barrier": {"meV_per_%_of_biaxial_strain": {"(1 1 0)": {"PBEsol": -45, "r²SCAN": -49, "RPBE": -46}, "(1 -1 0)": {"PBEsol": 43, "r²SCAN": 37, "RPBE": 34}, "(1 0 -1), (0 1 -1)": {"PBEsol": 30, "r²SCAN": 26, "RPBE": 20}, "(1 0 1), (0 1 1)": {"PBEsol": -41, "r²SCAN": -46, "RPBE": -40}}, "meV_per_%_of_strain_under_uniaxial_stress": {"[1 0 0], [0 1 0]": {"PBEsol": -4, "r²SCAN": -6, "RPBE": -6}, "[0 0 1]": {"PBEsol": 2, "r²SCAN": 0, "RPBE": 0}}}, "classical_rates_with_an_assumed_prefactor_of_1e13_per_s": {"at_400_°C": {"log10_of_hops_per_s": {"PBEsol": 2.4, "r²SCAN": 1.4, "RPBE": 2.9}, "factor_at_1_GPa_of_pressure": {"PBEsol": 0.98, "r²SCAN": 0.95, "RPBE": 0.95}, "range_of_the_methods_in_decades": 1.5}}}, "agreement_of_the_methods": "Each of the defect's volumes and slopes has 3 methods. Of the 6 that aren't close to zero, they agree on every sign, and their range is a median 13% of the largest size.", "series_in_PBEsol": {"hydrostatic_pressure": {"volume_change_%": [-1.5, 0.0, 1.5], "pressure_GPa": [4.34, 0.0, -4.06], "lowest_form": {"mean_distance_from_Zn_to_its_10_nearest_Mo_Å": [2.804, 2.822, 2.84], "mean_distance_from_an_empty_site_of_Mo_to_its_neighbours_Å": [2.637, 2.656, 2.674]}, "saddle": {"mean_distance_from_Zn_to_its_10_nearest_Mo_Å": [2.814, 2.832, 2.849], "mean_distance_from_an_empty_site_of_Mo_to_its_neighbours_Å": [2.502, 2.518, 2.533]}, "barrier_eV": [1.414, 1.41, 1.403]}, "biaxial_strain_on_(1 1 0)_unless_another_is_named": {"strain_%": [-2.0, -1.0, 0.0, 1.0, 2.0], "stress_GPa": [-10.17, -4.84, 0.0, 4.36, 8.28], "volume_change_per_unit_strain": 1.09, "lowest_form": {"plane": ["(1 -1 0)", "(1 -1 0)", null, "(1 1 0)", "(1 1 0)"], "mean_distance_from_Zn_to_its_10_nearest_Mo_Å": [2.799, 2.811, 2.822, 2.837, 2.852], "mean_distance_from_an_empty_site_of_Mo_to_its_neighbours_Å": [2.626, 2.641, 2.656, 2.668, 2.68]}, "saddle": {"plane": ["(1 -1 0)", "(1 -1 0)", null, "(1 1 0)", "(1 1 0)"], "mean_distance_from_Zn_to_its_10_nearest_Mo_Å": [2.81, 2.821, 2.832, 2.847, 2.863], "mean_distance_from_an_empty_site_of_Mo_to_its_neighbours_Å": [2.494, 2.506, 2.518, 2.529, 2.535]}, "barrier_eV": [1.315, 1.37, 1.41, 1.366, 1.308]}, "uniaxial_stress_along_[1 0 0]_unless_another_is_named": {"strain_%": [-1.0, 0.0, 1.0], "stress_GPa": [-4.2, 0.0, 4.0], "volume_change_per_unit_strain": 0.49, "lowest_form": {"mean_distance_from_Zn_to_its_10_nearest_Mo_Å": [2.816, 2.822, 2.828], "mean_distance_from_an_empty_site_of_Mo_to_its_neighbours_Å": [2.65, 2.656, 2.662]}, "saddle": {"direction": ["[0 0 1]", null, "[1 0 0]"], "mean_distance_from_Zn_to_its_10_nearest_Mo_Å": [2.826, 2.832, 2.837], "mean_distance_from_an_empty_site_of_Mo_to_its_neighbours_Å": [2.512, 2.518, 2.523]}, "barrier_eV": [1.398, 1.41, 1.398]}}, "run_times": ["PBEsol relaxation and search for lower states of the perfect supercell, in the DFT code (128 atoms): 115 s on 32 vCPUs (AMD EPYC).", "PBEsol relaxation and search for lower states, in the DFT code (127 atoms): 1,195 s on 32 vCPUs (AMD EPYC).", "PBEsol relaxations and searches for lower states under strain of the perfect supercell, in the DFT code, 5 runs (128 atoms): 146 to 1,206 s each on 32 vCPUs (AMD EPYC).", "PBEsol relaxations and searches for lower states under strain, in the DFT code, 3 runs (127 atoms): 1,248 to 3,315 s each on 32 vCPUs (AMD EPYC, Intel Xeon).", "PBEsol saddle search, in the DFT code (127 atoms): 1,177 s on 32 vCPUs (AMD EPYC).", "PBEsol saddle search and search for lower states, in the DFT code (127 atoms): 5,061 s on 32 vCPUs (AMD EPYC).", "PBEsol saddle searches and searches for lower states under strain, in the DFT code, 3 runs (127 atoms): 2,090 to 6,292 s each on 32 vCPUs (AMD EPYC, Intel Xeon).", "PBEsol saddle searches and searches for lower states under strain, in the DFT code, in which at least one calculation stopped for want of memory (127 atoms): 2,224 s on 32 vCPUs (AMD EPYC).", "r²SCAN relaxation and search for lower states of the perfect supercell, in the DFT code (128 atoms): 70 s on 32 vCPUs (AMD EPYC).", "r²SCAN relaxation and search for lower states, in the DFT code (127 atoms): 791 s on 32 vCPUs (AMD EPYC).", "r²SCAN saddle search and search for lower states, in the DFT code (127 atoms): 1,319 s on 32 vCPUs (AMD EPYC).", "RPBE relaxation and search for lower states of the perfect supercell, in the DFT code (128 atoms): 49 s on 32 vCPUs (AMD EPYC).", "RPBE relaxation and search for lower states, in the DFT code (127 atoms): 501 s on 32 vCPUs (AMD EPYC).", "RPBE saddle search and search for lower states, in the DFT code (127 atoms): 776 s on 32 vCPUs (AMD EPYC)."]}